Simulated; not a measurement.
{"formula": "In4Sn3O12", "space_group": "P-1", "property": "dielectric response", "method": {"name": "r²SCAN perturbation theory, at 0 K", "program": "dft", "known_error": "In our tests against measurements, in r²SCAN, electronic permittivities of main-group and closed-shell compounds were typically 4% too high (65 crystals), and static ones under 20 were 4% off (85, mostly measured at room temperature)."}, "notes": ["The indices and the reflectance, at normal incidence, hold well below the gap and above the vibrations, and the polarisability is by Clausius and Mossotti's relation. A single permittivity is a mean over directions, and the single index and the reflectance follow from the mean electronic permittivity. The principal indices are listed lowest first, and the birefringence is their spread.", "Tensors have x along a and y in the plane of a and b, and a Born tensor is that of the atom at its site's listed position, with a row for each direction of the field. An element's sites are numbered in the structure's order.", "The listed frequencies are harmonic, at Γ and transverse, with each degenerate set given once. Stability away from Γ wasn't calculated.", "The values leave out spin–orbit coupling.", "The remaining notes are on the crystal's structure and ground state.", "The gap of an oxide of Zn, Cd, In or tetravalent Sn in r²SCAN is often half the real one."], "caution": "Some of these results are doubtful; see the notes after them.", "values": {"static_permittivity": 16.8, "electronic_permittivity": 4.4, "ionic_permittivity": 12.4, "refractive_index": 2.1, "principal_refractive_indices": [2.095, 2.099, 2.102], "birefringence": 0.007, "reflectance_below_the_gap": 0.126, "electronic_polarisability_Å3_per_formula_unit": 29.4, "static_permittivity_tensor": [[15.8, 0.2, -1.0], [0.2, 16.1, -0.1], [-1.0, -0.1, 18.7]], "electronic_permittivity_tensor": [[4.41, 0, 0.01], [0, 4.39, -0.01], [0.01, -0.01, 4.41]], "born_charges_e": [{"site": "In1", "mean": 3.41, "tensor": [[3.38, 0.24, -0.01], [0.23, 3.5, 0.02], [-0.04, 0.04, 3.34]]}, {"site": "In2", "mean": 3.43, "tensor": [[3.53, -0.03, 0], [0.08, 3.31, 0.09], [-0.1, 0.13, 3.45]]}, {"site": "In3", "mean": 3.44, "tensor": [[3.42, -0.18, 0.03], [-0.2, 3.37, 0.28], [-0.01, 0.25, 3.52]]}, {"site": "In4", "mean": 3.41, "tensor": [[3.42, -0.05, 0.23], [0.05, 3.47, -0.04], [0.21, 0.03, 3.34]]}, {"site": "Sn1", "mean": 4.24, "tensor": [[4.11, 0.4, 0.01], [0.33, 4.23, -0.06], [-0.13, 0.01, 4.37]]}, {"site": "Sn2", "mean": 4.17, "tensor": [[4.08, -0.13, 0.28], [-0.08, 4.22, -0.1], [0.39, 0.07, 4.2]]}, {"site": "Sn3", "mean": 4.16, "tensor": [[4.26, -0.18, -0.4], [-0.33, 4.11, -0.18], [-0.18, -0.48, 4.11]]}, {"site": "O1", "mean": -2.19, "tensor": [[-2.02, 0.21, -0.07], [0.13, -2.46, 0.23], [-0.08, 0.19, -2.1]]}, {"site": "O2", "mean": -2.21, "tensor": [[-2.34, 0.12, 0.23], [0.12, -2.2, 0.02], [0.28, 0.1, -2.09]]}, {"site": "O3", "mean": -2.2, "tensor": [[-2.5, 0.26, 0.11], [0.22, -2.09, -0.07], [0.15, -0.05, -2.0]]}, {"site": "O4", "mean": -2.18, "tensor": [[-2.07, 0.09, -0.12], [0.04, -2.34, 0.05], [-0.17, 0.02, -2.15]]}, {"site": "O5", "mean": -2.2, "tensor": [[-2.45, -0.08, -0.47], [-0.09, -2.08, -0.16], [-0.49, -0.08, -2.05]]}, {"site": "O6", "mean": -2.16, "tensor": [[-2.37, 0.1, -0.27], [0.04, -2.07, -0.06], [-0.3, 0.01, -2.04]]}, {"site": "O7", "mean": -2.17, "tensor": [[-2.07, -0.2, 0.03], [-0.17, -2.11, 0.1], [0.05, 0, -2.33]]}, {"site": "O8", "mean": -2.2, "tensor": [[-2.19, -0.07, 0.11], [-0.01, -2.19, 0.31], [0.13, 0.25, -2.21]]}, {"site": "O9", "mean": -2.19, "tensor": [[-1.85, -0.27, 0.16], [-0.24, -2.5, 0.15], [0.08, 0.08, -2.22]]}, {"site": "O10", "mean": -2.2, "tensor": [[-1.99, -0.21, 0.03], [-0.23, -2.52, 0.05], [-0.02, -0.01, -2.08]]}, {"site": "O11", "mean": -2.18, "tensor": [[-2.29, 0.03, 0.12], [0.09, -1.79, -0.26], [0.2, -0.24, -2.46]]}, {"site": "O12", "mean": -2.18, "tensor": [[-2.06, -0.06, 0.01], [0.01, -1.87, -0.39], [0.05, -0.32, -2.6]]}], "infrared_active_frequencies_cm-1": [74, 84, 101, 104, 114, 116, 127, 136, 154, 158, 164, 178, 181, 190, 193, 200, 215, 228, 233, 260, 263, 271, 285, 304, 318, 329, 340, 356, 363, 376, 398, 402, 408, 415, 428, 446, 461, 481, 482, 490, 501, 524, 548, 559, 571, 577, 588, 604, 609, 619, 640, 650, 661, 710], "permittivity_that_each_adds": [0.18, 0.1, 0.26, 1.21, 0.83, 1.14, 0.17, 0.07, 0.24, 0.39, 1.01, 0.21, 0.17, 0.6, 0.27, 0.1, 0.28, 0.01, 0.2, 0.43, 0.21, 0.31, 0.07, 0.02, 0.31, 0.24, 0.19, 0.08, 0.06, 0.08, 0.14, 0.52, 0.3, 0.47, 0.58, 0.03, 0.13, 0.22, 0.09, 0.17, 0.03, 0.03, 0.03, 0.07, 0.01, 0.04, 0.03, 0.01, 0.03, 0.02, 0.04, 0.01, 0.04, 0.0], "other_optical_frequencies_cm-1": [75, 88, 100, 104, 107, 116, 118, 127, 137, 152, 154, 171, 175, 180, 183, 192, 204, 222, 225, 236, 242, 262, 274, 282, 284, 289, 296, 304, 317, 328, 335, 358, 360, 383, 404, 419, 428, 437, 461, 470, 487, 501, 516, 525, 532, 554, 555, 566, 592, 604, 612, 631, 656, 666, 676, 686, 707], "highest_polar_longitudinal_frequency_cm-1": 714}, "structure": {"cell": {"a": 6.175, "b": 6.278, "c": 12.513, "alpha": 99.46, "beta": 99.6, "gamma": 99.27}, "sites": [["In", "2i", 0.105, 0.1345, 0.4068], ["In", "2i", 0.185, 0.3931, 0.6838], ["In", "2i", 0.2025, 0.396, 0.1857], ["In", "2i", 0.3623, 0.6845, 0.9484], ["Sn", "2i", 0.1017, 0.1415, 0.9087], ["Sn", "2i", 0.3588, 0.6758, 0.4486], ["Sn", "2i", 0.4942, 0.9945, 0.7473], ["O", "2i", 0.0745, 0.4132, 0.8415], ["O", "2i", 0.0869, 0.8368, 0.9626], ["O", "2i", 0.0904, 0.8188, 0.4601], ["O", "2i", 0.0952, 0.4228, 0.3424], ["O", "2i", 0.1818, 0.0452, 0.1999], ["O", "2i", 0.1816, 0.0555, 0.7039], ["O", "2i", 0.311, 0.4089, 0.0374], ["O", "2i", 0.3298, 0.4268, 0.5434], ["O", "2i", 0.4075, 0.7004, 0.2895], ["O", "2i", 0.4161, 0.6826, 0.7795], ["O", "2i", 0.4309, 0.1012, 0.9031], ["O", "2i", 0.4545, 0.1117, 0.4111]], "relaxed_in": "r²SCAN", "starting_structure": "a calculated one from the Materials Project"}, "ground_state": {"method": "r²SCAN", "program": "dft", "energy_above_hull_meV_per_atom": 39, "magnetic_order": "none"}, "notes_on_the_results": {"notes": ["The k-mesh may be coarse for the vibrations. It wasn't refined further, since a small error in their forces would change the static permittivity by under 4%.", "Of the 12.4 that the ions add to the mean permittivity, 1.21 comes from the vibration at 104 cm⁻¹ (kinetic energy 72% In, 17% O and 11% Sn), 1.14 from that at 116 cm⁻¹ (56% In, 23% Sn and 21% O) and 1.01 from that at 164 cm⁻¹ (52% O, 28% In and 19% Sn). The lowest vibration that adds 0.1 or more is at 74 cm⁻¹ (43% Sn, 39% In and 18% O), and adds 0.18. The polar vibrations' mean frequency, weighted by what each adds and taken over inverse squares, is 158 cm⁻¹.", "The lowest optical vibration's kinetic energy is 43% Sn, 39% In and 18% O, and the highest one's 97% O.", "The structure's symmetry forbids piezoelectricity."]}, "run_times": {"this_property": ["r²SCAN DFPT Γ-point phonons, permittivity and Born charges with their ground state (38 atoms, 36 k-points, further k-points of its own for the field's response): 24 s on one H100 GPU."]}}